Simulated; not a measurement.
{"formula": "Ca2La2Sb2N", "space_group": "I4/mmm", "property": "Bader charges", "method": {"name": "r²SCAN+rVV10, with Bader's analysis of the density", "program": "our DFT code", "known_error": "In our tests on over 100 crystals, our DFT code's and VASP's mean charges of an element differed by 0.01 e in the median, and by about 0.3 e at most, in perchlorates, where our DFT code's match a calculation with all the electrons."}, "notes": ["A Bader charge is not an oxidation state: in a salt it's usually smaller, and in an alloy it also counts how the atoms share the space.", "Our own script averages the atoms' charges, and gives any maximum of the density on a bond between two like atoms of a non-metal or metalloid to those atoms.", "Electrons between the atoms, as in an electride, count as an atom's unless the density has a maximum there.", "The values leave out spin–orbit coupling."], "values": {"mean_charges_e": {"Ca": 1.36, "La": 1.53, "Sb": -1.93, "N": -1.91}, "mean_basin_volumes_Å3": {"Ca": 13.2, "La": 25.4, "Sb": 46.9, "N": 17.1}}, "structure": {"cell": {"a": 4.782, "c": 16.461}, "sites": [["Ca", "4c", 0, 0.5, 0], ["La", "4e", 0, 0, 0.1576], ["Sb", "4e", 0, 0, 0.3615], ["N", "2a", 0, 0, 0]], "relaxed_in": "r²SCAN+rVV10", "starting_structure": "a calculated one from the Alexandria database"}, "ground_state": {"method": "r²SCAN+rVV10", "program": "our DFT code", "energy_above_hull_meV_per_atom": 0, "magnetic_order": "none"}, "run_times": {"this_property": ["Our DFT code, r²SCAN+rVV10 single point with Bader charges (7 atoms, 512 k-points): 17 s on 4 vCPUs (AMD EPYC)."]}}